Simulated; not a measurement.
{"formula": "CoMn2Se4", "space_group": "C2/m", "property": "Bader charges", "method": {"name": "r²SCAN, with Bader's analysis of the density", "program": "our DFT code", "known_error": "In our tests on over 100 crystals, our DFT code's and VASP's mean charges of an element differed by 0.01 e in the median, and by about 0.3 e at most, in perchlorates, where our DFT code's match a calculation with all the electrons."}, "notes": ["A Bader charge is not an oxidation state: in a salt it's usually smaller, and in an alloy it also counts how the atoms share the space.", "Our own script averages the atoms' charges, and gives any maximum of the density on a bond between two like atoms of a non-metal or metalloid to those atoms.", "Electrons between the atoms, as in an electride, count as an atom's unless the density has a maximum there.", "The remaining notes are on the crystal's structure and ground state.", "Without a U, r²SCAN can turn an insulating sulfide or selenide with moments into a metal, as r²SCAN did GaV₄S₈ in our tests, though most such metals had no gap in HSE06 either.", "r²SCAN can give a metal moments that are too large, or that the real one lacks, and can choose the wrong order."], "structure": {"cell": {"a": 12.697, "b": 3.735, "c": 6.389, "beta": 119.35}, "sites": [["Co", "2a", 0, 0, 0], ["Mn", "4i", 0.2605, 0, 0.279], ["Se", "4i", 0.112, 0, 0.4409], ["Se", "4i", 0.3725, 0, 0.029]], "relaxed_in": "r²SCAN", "starting_structure": "a calculated one from the Alexandria database"}, "values": {"mean_charges_e": {"Co": 0.61, "Mn": 1.16, "Se": -0.73}, "mean_basin_volumes_Å3": {"Co": 11.2, "Mn": 11.1, "Se": 24.7}}, "ground_state": {"method": "r²SCAN", "program": "our DFT code", "energy_above_hull_meV_per_atom": 68, "magnetic_order": "ferromagnetic"}, "run_times": {"this_property": ["Our DFT code, r²SCAN single point with Bader charges (7 atoms, 784 k-points, spin-polarised): 67 s on 16 vCPUs (AMD EPYC)."]}}